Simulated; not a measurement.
{"formula": "Fe2Al3Si", "space_group": "Fd-3m", "property": "phonon spectrum", "method": {"name": "harmonic phonons by finite displacements in r²SCAN", "program": "The DFT code for the forces and phonopy 4.13 for the interpolation, with our own scripts for the force constants and sums", "known_error": "In our tests on crystals that r²SCAN makes magnetic metals, the highest optical frequency at Γ, without any longitudinal shift, was typically 4% from the measured one and at worst 19% (12 crystals), but it gave a stable ferromagnet (hcp Co) a large imaginary mode in two programs."}, "notes": ["The force constants are from frozen waves at 3 distinct wavevectors, on a superlattice that is at least 15 Å across.", "The electrons are smeared by 0.15 eV, which weakens any anomaly that comes from the Fermi surface.", "The sums over the modes are given whether or not the crystal survives to each temperature, and leave out anharmonicity, thermal expansion, the electrons' part and the spins' part.", "The k-points can move a metal's low modes far: in our tests a denser mesh raised one by half in one metal, and made a large imaginary one real in another.", "The spectrum is that of this magnetic state, and weak moments that the real metal lacks could hide an instability.", "An instability that the Fermi surface causes between the calculated wavevectors could be missed, as could a weak one to a uniform strain.", "The Debye temperature is that of a Debye spectrum with the same mean frequency, and can lie far from the usual one, which rests on the sound waves.", "The dispersion's lines are in the reciprocal axes of the conventional cell, and run from Γ up to the wave that doubles the primitive cell. A point with * is interpolated, which is least sure for the lowest branches, and can make a real mode imaginary.", "The remaining notes are on the crystal's structure and ground state.", "r²SCAN puts the magnetic metals Cr, Fe and Co too low in energy beside many of their compounds, so one that has been made can seem unstable, most of all where that element is among its competing phases.", "r²SCAN can give a metal moments that are too large, or that the real one lacks, and can choose the wrong order."], "values": {"has_imaginary_modes": false, "highest_frequency_cm-1": 416, "optical_frequencies_at_gamma_cm-1": [179, 179, 179, 190, 190, 190, 195, 195, 199, 199, 199, 200, 200, 206, 206, 206, 208, 208, 208, 213, 213, 213, 241, 241, 241, 243, 243, 243, 257, 257, 257, 260, 260, 261, 267, 267, 267, 272, 272, 272, 287, 287, 287, 293, 300, 308, 308, 308, 313, 313, 313, 326, 326, 326, 334, 334, 334, 367, 367, 369, 369, 369, 398, 398, 398, 407, 415, 415, 415], "frequencies_at_zone_boundary_cm-1": {"L": [104, 104, 132, 132, 147, 153, 153, 183, 183, 188, 188, 189, 191, 194, 194, 196, 200, 205, 210, 214, 215, 215, 217, 217, 219, 219, 223, 223, 241, 241, 242, 242, 250, 256, 256, 256, 259, 259, 262, 269, 269, 279, 279, 283, 290, 295, 302, 304, 304, 306, 310, 310, 321, 321, 326, 326, 350, 350, 350, 356, 356, 359, 380, 383, 383, 385, 385, 394, 407, 410, 416, 416], "X": [112, 112, 119, 119, 160, 160, 160, 160, 179, 179, 180, 180, 182, 182, 191, 191, 203, 203, 215, 215, 219, 219, 228, 228, 233, 233, 240, 240, 242, 242, 243, 243, 246, 246, 252, 252, 263, 263, 267, 267, 268, 268, 276, 276, 277, 277, 290, 290, 295, 295, 304, 304, 320, 320, 335, 335, 342, 342, 357, 357, 378, 378, 383, 383, 385, 385, 389, 389, 410, 410, 416, 416]}, "dispersion_cm-1": {"(ζ, 0, 0)": {"ζ = 0": [0, 0, 0, 179, 179, 179, 190, 190, 190, 195, 195, 199, 199, 199, 200, 200, 206, 206, 206, 208, 208, 208, 213, 213, 213, 241, 241, 241, 243, 243, 243, 257, 257, 257, 260, 260, 261, 267, 267, 267, 272, 272, 273, 287, 287, 287, 293, 300, 308, 308, 308, 313, 313, 313, 326, 326, 326, 334, 334, 334, 367, 367, 369, 369, 369, 398, 398, 398, 407, 415, 415, 415], "ζ = 1/2*": [63, 63, 112, 156, 156, 171, 171, 175, 177, 185, 185, 186, 189, 198, 200, 200, 200, 200, 214, 215, 219, 219, 219, 223, 225, 233, 233, 240, 240, 246, 247, 247, 251, 252, 253, 261, 263, 265, 265, 275, 276, 276, 277, 277, 281, 281, 293, 297, 297, 299, 306, 316, 316, 316, 324, 334, 334, 342, 348, 348, 352, 371, 371, 377, 385, 393, 396, 396, 408, 412, 415, 415], "ζ = 1": [112, 112, 119, 119, 160, 160, 160, 160, 179, 179, 180, 180, 182, 182, 191, 191, 203, 203, 215, 215, 219, 219, 228, 228, 233, 233, 240, 240, 242, 242, 243, 243, 246, 246, 252, 252, 263, 263, 267, 267, 268, 268, 276, 276, 277, 277, 290, 290, 295, 295, 304, 304, 320, 320, 335, 335, 342, 342, 357, 357, 378, 378, 383, 383, 385, 385, 389, 389, 410, 410, 416, 416]}, "(ζ, ζ, 0)": {"ζ = 0": [0, 0, 0, 179, 179, 179, 190, 190, 190, 195, 195, 199, 199, 199, 200, 200, 206, 206, 206, 208, 208, 208, 213, 213, 213, 241, 241, 241, 243, 243, 243, 257, 257, 257, 260, 260, 261, 267, 267, 267, 272, 272, 273, 287, 287, 287, 293, 300, 308, 308, 308, 313, 313, 313, 326, 326, 326, 334, 334, 334, 367, 367, 369, 369, 369, 398, 398, 398, 407, 415, 415, 415], "ζ = 1/2*": [85, 96, 134, 141, 151, 161, 165, 167, 174, 183, 184, 184, 188, 190, 199, 199, 207, 210, 211, 212, 213, 219, 219, 222, 226, 226, 229, 235, 239, 243, 244, 246, 247, 249, 249, 252, 258, 261, 261, 269, 272, 277, 279, 279, 285, 294, 297, 301, 301, 303, 312, 316, 316, 321, 322, 333, 342, 343, 350, 354, 357, 370, 377, 382, 384, 388, 391, 393, 409, 410, 415, 416], "ζ = 1": [112, 112, 119, 119, 160, 160, 160, 160, 179, 179, 180, 180, 182, 182, 191, 191, 203, 203, 215, 215, 219, 219, 228, 228, 233, 233, 240, 240, 242, 242, 243, 243, 246, 246, 252, 252, 263, 263, 267, 267, 268, 268, 276, 276, 277, 277, 290, 290, 295, 295, 304, 304, 320, 320, 335, 335, 342, 342, 357, 357, 378, 378, 383, 383, 385, 385, 389, 389, 410, 410, 416, 416]}, "(ζ, ζ, ζ)": {"ζ = 0": [0, 0, 0, 179, 179, 179, 190, 190, 190, 195, 195, 199, 199, 199, 200, 200, 206, 206, 206, 208, 208, 208, 213, 213, 213, 241, 241, 241, 243, 243, 243, 257, 257, 257, 260, 260, 261, 267, 267, 267, 272, 272, 273, 287, 287, 287, 293, 300, 308, 308, 308, 313, 313, 313, 326, 326, 326, 334, 334, 334, 367, 367, 369, 369, 369, 398, 398, 398, 407, 415, 415, 415], "ζ = 1/4*": [59, 59, 95, 160, 160, 171, 171, 184, 187, 187, 190, 191, 191, 194, 201, 202, 202, 205, 205, 209, 211, 213, 213, 225, 225, 234, 234, 235, 238, 238, 244, 247, 253, 256, 256, 262, 262, 267, 270, 270, 272, 279, 283, 283, 292, 294, 294, 301, 303, 303, 303, 303, 313, 313, 331, 331, 335, 335, 342, 343, 361, 361, 377, 377, 377, 395, 395, 396, 407, 412, 415, 415], "ζ = 1/2": [104, 104, 132, 132, 147, 153, 153, 183, 183, 188, 188, 189, 191, 194, 194, 196, 200, 205, 210, 214, 215, 215, 217, 217, 219, 219, 223, 223, 241, 241, 242, 242, 250, 256, 256, 256, 259, 259, 262, 269, 269, 279, 279, 283, 290, 295, 302, 304, 304, 306, 310, 310, 321, 321, 326, 326, 350, 350, 350, 356, 356, 359, 380, 383, 383, 385, 385, 394, 407, 410, 416, 416]}}, "density_of_states": {"bin_width_cm-1": 25, "percent_of_modes": [0, 0, 0, 1, 2, 3, 5, 11, 12, 13, 11, 9, 10, 5, 5, 8, 6]}, "mean_frequency_cm-1": 266, "mean_frequency_by_element_cm-1": {"Fe": 229, "Al": 275, "Si": 312}, "debye_temperature_of_the_mean_frequency_K": 510, "widest_gap_cm-1": 9, "branch_groups": [{"branches": 68, "range_cm-1": [0, 398], "kinetic_energy_percent": {"Al": 53, "Fe": 34, "Si": 13}}, {"branches": 4, "range_cm-1": [407, 416], "kinetic_energy_percent": {"Si": 77, "Fe": 19}}], "zero_point_energy_meV_per_atom": 49.4, "vibrational_free_energy_meV_per_atom": {"50 K": 49, "100 K": 48, "200 K": 39, "298 K": 21, "600 K": -75, "1000 K": -260}, "vibrational_entropy_J_per_K_mol_atoms": {"50 K": 0.6, "100 K": 4.0, "200 K": 13.8, "298 K": 21.8, "600 K": 38.0, "1000 K": 50.4}, "isochoric_heat_capacity_J_per_K_mol_atoms": {"50 K": 1.9, "100 K": 9.2, "200 K": 18.4, "298 K": 21.6, "600 K": 24.0, "1000 K": 24.6}, "isochoric_specific_heat_at_298_K_J_per_g_K": 0.588, "mean_on_site_force_constant_N_per_m": {"Fe": 190, "Al": 128, "Si": 175}, "rms_displacement_along_one_axis_at_298_K_Å": {"Fe": 0.062, "Al": 0.074, "Si": 0.07}, "rms_displacement_along_one_axis_at_0_K_Å": {"Fe": 0.038, "Al": 0.05, "Si": 0.047}}, "structure": {"origin_choice": 2, "cell": {"a": 10.727}, "sites": [["Fe", "32e", 0.2148, 0.2148, 0.2148], ["Al", "48f", 0.4232, 0.125, 0.125], ["Si", "16c", 0, 0, 0]], "relaxed_in": "r²SCAN", "starting_structure": "a calculated one from the Materials Project"}, "ground_state": {"method": "r²SCAN", "program": "dft", "energy_above_hull_meV_per_atom": 8, "magnetic_order": "antiferromagnetic"}, "notes_on_the_results": {"notes": ["The zone's boundary is listed only where a wave doubles the cell. The softest mode there has 59% of its kinetic energy on Fe, 25% on Al and 16% on Si, and moves the atoms mostly across the wavevector. Si moves furthest.", "The forces are those of its calculated antiferromagnetic order at 0 K."]}, "run_times": {"this_property": ["r²SCAN single point (24 atoms, 128 k-points, spin-polarised): 55 s on 4 vCPUs (AMD EPYC).", "r²SCAN single point, 21 runs (spin-polarised): from 65 s (24 atoms, 128 k-points) to 3.4 min (48 atoms, 64 k-points) on 16 vCPUs (AMD EPYC), summing to 51 min.", "phonopy, phonon spectrum and thermal properties from given force constants (24 atoms): 3 s on 4 vCPUs (AMD EPYC).", "phonopy, phonon density of states from given force constants (24 atoms): 2 s on 4 vCPUs (AMD EPYC).", "phonopy, phonon dispersion from given force constants (24 atoms): 2 s on 4 vCPUs (AMD EPYC).", "Together these used 14 vCPU-hours."]}}